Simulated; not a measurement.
{"property": "XPS core-level shifts at a defect", "host": "diamond", "formula": "C", "space_group": "Fd-3m", "defect": "Al on a site of C next to O on a site of C", "symbol": "Al_C–O_C(+1)", "charge": 1, "series": ["Core-level shifts of O in diamond", "Core-level shifts of Al in diamond"], "method": "Every value is calculated by DFT, and not measured, in the plane-wave PAW program VASP 6.6.1. The cell has 216 sites, on a lattice from r²SCAN in our DFT code, with one mean-value k-point, a cutoff of 410 eV and the PAW files Al_GW, C and O. The start is the lowest state of this charge in an earlier search of many sites, shapes and spins, in r²SCAN and HSE06. Its relaxation is in the meta-GGA r²SCAN, as a closed shell. That state's bonds, charges and core levels are used to choose at most three atoms, within 5.5 Å of the defect. On that structure, r²SCAN, the screened hybrid HSE06 and the GGA PBEsol give each one's binding energy as the difference of two total energies (ΔSCF), without and with a whole core hole. Its electron leaves the cell, the valence electrons relax, and the atoms and the other core electrons are held. The hole has no spin, and there is no spin–orbit coupling. Such an energy holds a constant of the PAW file, so only its shift is given, from a reference in the same supercell. Our own code aligns each cell with the perfect one by its far atoms' core levels, and takes out the potential of a charged defect's images, as Kumagai and Oba's point charges (Phys. Rev. B 89, 195205) in the crystal's calculated static permittivity. The warm-ups start from neutral atoms' density, which in a charged cell draws a harmless warning from VASP's mixer (BRMIX).", "definitions": "A positive shift is to a higher binding energy. It's that between two peaks of one sample, with one Fermi level, in the limit of few defects. A defect that moves the Fermi level also moves all the peaks together, which isn't counted. A charged defect's own potential is counted, with no screening by free carriers or by a nearby defect of the other sign. The initial-state part is from the Kohn–Sham core level in the ground state, and the screening part is the rest, which is negative where the electrons screen the hole better than at the reference. The final state is the one that an SCF with a closed shell reached, and there are no satellites, widths or intensities. Few atoms lie beside a dilute defect, so a shift doesn't show that its peak could be seen. A small v is a vacancy.", "lab_check": "This method missed its lab check, whose mark was a mean miss of 25%. On 36 shifts of a host's atom with one or two known bonds changed, r²SCAN's mean miss was 0.63 eV, or 56% of the measured shifts' mean size (59% in HSE06 and 52% in PBEsol). Of the 34 that were measured at 0.3 eV or more, it gave 33 the right sign and 1 almost no shift, but it gave the smaller shift of Si–H in silicon the wrong sign. All are lines of O, C, Si, Ge or As, so no metal's line was checked, and none was measured at a lone defect in a bulk crystal. They are of the same bond at a surface, at an interface or in a film, where its strain, screening and charge differ. Our shift was too large in 13 of the 14 where our defect was charged (mostly O–H), and too small in 15 of the 22 where it was neutral. On 6 shifts between two forms of a guest, mostly in heavily doped or implanted samples, r²SCAN's mean miss was 2.55 eV (89%), with every sign right. Most of that miss is from two shifts in SiO₂ between forms of opposite charge, which it made about 2.5 times too large.", "known_error": "In our tests in r²SCAN, a cell about twice as large moved 35 shifts at 16 charged defects by a mean 0.02 eV (1.5% of their mean size) and at most 0.08, and 12 shifts at 6 neutral ones by a mean 0.04 eV (6%) and at most 0.15, at a deep defect in silicon. A cutoff of 600 eV with harder PAW files for the light elements moved 20 shifts by a mean 0.01 eV (0.7%). Like atoms' core levels in the perfect cells differ by up to 0.04 eV, and mostly by under 0.01, so a shift of under 0.1 eV means little. Searching 61 defects again, with three times the random moves, found a lower state at 7 of their 183 stable charges (4%).", "notes": ["With one k-point, atoms that should be alike beside a deep defect in silicon can differ in their places and shifts, and the most shifted of them is the one given. This host has shown the same error.", "In our tests on a few gas molecules, the frozen core of this PAW file for Al put two Al 2p shifts a mean 0.15 eV (12%) off all-electron ΔSCF's in PySCF."], "lines": [{"line": "O 1s", "atom": "O1", "which": "the defect's own O", "neighbours_in_r²SCAN": "3 C at 1.62 Å and 1 Al at 1.75 Å", "against": "the line of O_i(0) in the same crystal", "note": "With the hole the far atoms feel only part of the charge that they do of a hole in the perfect crystal (67% in r²SCAN and 59% in PBEsol). So some charge may have fallen towards that hole, or another final state may lie close by, and this shift is less sure.", "shift_eV": {"r²SCAN": 3.69, "HSE06": 3.91, "PBEsol": 3.53}, "agreement_between_methods": "The three methods agree on the sign. They span 0.38 eV, or 10% of their mean size.", "parts_in_r²SCAN_eV": {"initial_state": 5.4, "screening": -1.71}, "alignment_and_images_included_in_r²SCAN_eV": 0.62, "reference_sites_in_r²SCAN": [{"neighbours": "2 C at 1.27 Å"}]}, {"line": "Al 2p", "atom": "Al2", "which": "the defect's own Al", "neighbours_in_r²SCAN": "1 O at 1.75 Å and 3 C at 1.76 Å", "against": "the line of Al_C(-1) in the same crystal", "shift_eV": {"r²SCAN": 3.16, "HSE06": 3.22, "PBEsol": 3.1}, "agreement_between_methods": "The three methods agree on the sign. They span 0.12 eV, or 4% of their mean size.", "parts_in_r²SCAN_eV": {"initial_state": 2.99, "screening": 0.17}, "alignment_and_images_included_in_r²SCAN_eV": 1.25, "reference_sites_in_r²SCAN": [{"neighbours": "4 C at 1.77 Å"}]}, {"line": "C 1s", "atom": "C3", "which": "the C whose bonds the defect changes most, or one of several such, which is on or near a site of its own, 1.6 Å from the nearest part of the defect", "neighbours_in_r²SCAN": "3 C at 1.51 to 1.53 Å and 1 O at 1.62 Å", "against": "the line of C in the perfect crystal", "no_value": {"r²SCAN": "With the core hole, the far atoms feel about half of the usual charge or less, by a rough test of ours. So unless a filled defect level is only polarised, the valence band may have given the defect much of an electron, leaving a hole spread over the cell, whose energy this cell can't give."}}], "structure_in_r²SCAN": {"shape": "One O lies on a 4-fold site of C, with 3 C at 1.62 Å and 1 Al at 1.75 Å. One Al lies on a 4-fold site of C, with 1 O at 1.75 Å and 3 C at 1.76 Å. Those two atoms are 1.75 Å apart.", "largest_force_eV_per_Å": 0.02, "triplet_above_the_closed_shell_at_this_structure_and_k_point_eV": 1.88, "nearest_and_most_shifted_atoms": {"columns": "atom, x, y and z (Å from the defect's middle), and initial-state shift (eV; Al 2p, C 1s and O 1s) from its own site in the perfect crystal, or for one of the defect's own atoms from its reference", "rows": ["O1 -0.506 0.506 -0.506 +5.40", "Al2 0.506 -0.506 0.506 +2.99", "C3 -1.362 -0.568 -1.364 +3.20", "C4 0.569 1.363 -1.364 +3.20", "C5 -1.364 1.365 0.570 +3.19", "C6 1.512 0.534 1.511 -1.57", "C7 -0.534 -1.511 1.511 -1.57", "C8 1.512 -1.511 -0.534 -1.55", "C9 -2.187 0.384 -2.188 +1.23", "C10 -0.384 2.187 -2.188 +1.23", "C11 -2.188 2.188 -0.384 +1.23", "C12 -2.177 -1.404 -0.375 +1.23", "C13 -2.178 0.375 1.404 +1.23", "C14 1.404 2.178 -0.375 +1.23", "C15 -0.374 2.178 1.404 +1.23", "C16 -0.374 -1.404 -2.178 +1.23"]}, "references": {"Al_C(-1)": "One Al lies on a 4-fold site of C, with 4 C at 1.77 Å.", "O_i(0)": "One O lies 0.88 Å from a 4-fold site of C, with 2 C at 1.27 Å. Of the host's other atoms, these have drawn apart: C–C from 1.54 to 2.38 Å."}, "primitive_cell_Å": ["0.0000 1.7799 -1.7799", "-1.7799 -1.7799 0.0000", "0.0000 1.7799 1.7799"], "supercell_matrix": [[-3, 0, 3], [-3, 0, -3], [-3, -6, -3]], "nearest_image_Å": 10.7}, "run_times": ["r²SCAN relaxation in VASP, with core levels and a triplet's single point, 3 runs (216 to 217 atoms): 361 to 411 s each on 16 vCPUs (AMD EPYC).", "r²SCAN relaxation of the perfect cell in VASP, with core levels and Bader charges (216 atoms): 156 s on 16 vCPUs (AMD EPYC).", "r²SCAN single point in VASP, and its Bader charges in critic2 (216 atoms): 141 s on 16 vCPUs (AMD EPYC).", "r²SCAN single points without a core hole and with each, in VASP, from a semilocal warm-up, 4 runs (216 to 217 atoms): 153 to 486 s each on 16 vCPUs (AMD EPYC, Intel Xeon).", "HSE06 single point without a core hole, in VASP, from a semilocal warm-up, 4 runs (216 to 217 atoms): 314 to 415 s each on 16 vCPUs (AMD EPYC).", "HSE06 single point with a core hole, in VASP, from a semilocal warm-up, 5 runs (216 to 217 atoms): 277 to 416 s each on 16 vCPUs (AMD EPYC, Intel Xeon).", "PBEsol single points without a core hole and with each, in VASP, from a semilocal warm-up, 4 runs (216 to 217 atoms): 115 to 253 s each on 16 vCPUs (AMD EPYC).", "PBEsol single point without a core hole, in VASP, from a semilocal warm-up (216 atoms): 80 s on 16 vCPUs (AMD EPYC)."]}